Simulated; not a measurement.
{"material": "amorphous Ge₃₅Se₃₈Te₂₇", "family": "selector and phase-change alloys", "design": {"base": "Ge", "second": "Se", "second_percent": 38, "third": "Te", "third_percent": 27, "fourth": null, "fourth_percent": 0}, "nominal_atomic_percent": {"Ge": 35.0, "Se": 38.0, "Te": 27.0}, "method": "A learned potential (a NEP) cooled 6 melts of about 100 atoms (starting temperature 1200 K) at 0.7 K/ps, under 0.3 GPa, and another, PET-MAD, annealed them. r²SCAN+rVV10 then relaxed each glass's atoms and volume at 0 K. The melts were cooled under a load, which was chosen to bring six trial glasses near their measured densities. So fast a quench leaves more disorder than a real glass has, and the composition may really crystallise or unmix. VASP then calculated the cells in r²SCAN+rVV10 at one k-point, without spin. A cell counts as relaxed if no force is over 0.15 eV/Å. A learned potential proposes how the ions follow a strain or a field, and directions in which it slides are pinned. That can leave one cell's modulus a fifth too high. The moduli are Voigt's averages, an upper bound. Neighbours are counted within 0.4 Å of the sum of their covalent radii but not across four-membered rings, and their means are over the atoms. The mean bond length averages each kind of bond's median. The formation energy is from the elements' crystals and molecules, whose runs had their own cutoff and k-meshes, with no correction. The electrons' responses are plain r²SCAN's. The spectrum is of independent electrons on a finer mesh, with the empty bands raised by HSE06's shift. Tauc's line is fitted where α is 100,000 to 400,000 per cm. The index is at 1550 nm, from that spectrum alone. The index leaves out the defects' absorption, below the Tauc gap or under 0.25 eV in r²SCAN. A nearly gapless cell's index can be a fifth from the others'.", "check_against_measurements": {"summary": "Against measurements on chalcogenide films and glasses, this method's mean error, and its root-mean-square error in a change, were: density 3% low and 4% (32 cases, and 1 with no value); Young's modulus 14% low and 20% (32 cases); index 7% high and 11% (18 cases); dielectric constant κ 4% high and 24% (8 cases, and 2 with no value); Tauc gap 22% low and 29% (27 cases). Over amorphous materials of all sorts, they were 1% high and 2% for 50 bond lengths, and 1% high and 13% for 53 coordination numbers. Between like materials the Tauc gap did no better than predicting no change. There were too few cases to judge dielectric constant κ. No formation energy or thermal conductivity was compared.", "properties": {"density": {"bar": "met", "least_change_taken_as_resolved": "10%"}, "Young's modulus": {"bar": "missed, with an error in a change of 20%, against a bar of 13% and 44% for predicting no change", "least_change_taken_as_resolved": "22%"}, "refractive index": {"bar": "missed, with an error in a change of 11%, against a bar of 3.5% and 22% for predicting no change", "least_change_taken_as_resolved": "13%"}, "mean bond length": {"bar": "missed, with an error in a change of 2.7% among films, against a bar of 2% and 22% for predicting no change", "least_change_taken_as_resolved": "4%"}, "mean coordination number": {"bar": "missed, with an error in a change of 13% (15% among films), against a bar of 10% and 69% for predicting no change", "least_change_taken_as_resolved": "17%"}}, "failed": {"Tauc gap, between like materials": "an error in a change of 29%, against a bar of 9% and 24% for predicting no change"}}, "remarks": ["Tauc's line is fitted to the cells' mean r²SCAN spectrum of independent electrons, raised by that much, where α is 100,000 to 400,000 cm⁻¹."], "density_g_per_cm3": {"mean": 4.719, "standard_error": 0.039, "cells": 6}, "youngs_modulus_gpa": {"mean": 19.153, "standard_error": 0.923, "cells": 6}, "refractive_index": {"mean": 3.274, "standard_error": 0.1, "cells": 4}, "static_dielectric_constant": {"mean": 14.914, "standard_error": 1.143, "cells": 4}, "tauc_gap_ev": {"mean": 0.894, "standard_error": 0.068, "cells": 4}, "mean_coordination": {"mean": 2.723, "standard_error": 0.017, "cells": 6}, "mean_bond_length_angstrom": {"mean": 2.502, "standard_error": 0.008, "cells": 6}, "formation_energy_ev_per_atom": {"mean": -0.089, "standard_error": 0.003, "cells": 6}, "reuss_lower_bound_on_youngs_modulus_gpa": 16.174, "neighbours": {"Ge": {"Ge": {"number": 0.2, "median_distance_angstrom": 2.515}, "Se": {"number": 2.248, "median_distance_angstrom": 2.396}, "Te": {"number": 1.305, "median_distance_angstrom": 2.635}}, "Se": {"Ge": {"number": 2.07, "median_distance_angstrom": 2.396}, "Te": {"number": 0.035, "median_distance_angstrom": 2.559}}, "Te": {"Ge": {"number": 1.691, "median_distance_angstrom": 2.635}, "Se": {"number": 0.049, "median_distance_angstrom": 2.559}, "Te": {"number": 0.519, "median_distance_angstrom": 2.808}}}, "spectrum": {"note": "Near and below the gap it includes the defect states that so fast a quench leaves.", "photon_energy_ev": [0.4, 0.9, 1.4, 1.9, 2.4, 2.9, 3.4, 3.9], "epsilon_2": [0.0, 0.23, 2.781, 5.668, 7.686, 8.531, 8.789, 8.852]}, "notes_on_the_results": {"remarks": ["HSE06's highest filled and lowest empty levels at Γ, which may be a defect's, lie 0.99, 1.02, 1.11, 0.95 eV apart in the cells. It puts the six levels on each side of the gap 0.41 eV further apart, on average, than r²SCAN does.", "The cells' own indices are 3.009, 3.342, 3.237, 3.488, and those cells' mean density is 4.742 g/cm³."]}, "run_times": ["melt and quench on a learned NEP in LAMMPS, and an anneal on PET-MAD-S 1.6, 6 runs (100 atoms): 723 to 1,490 s each on 4 vCPUs (AMD EPYC, Intel Xeon).", "r²SCAN+rVV10 relaxation in VASP, 6 runs (100 atoms): 671 to 1,259 s each on 16 vCPUs (AMD EPYC, Intel Xeon).", "r²SCAN response to a field in VASP, 4 runs (100 atoms): 1,283 to 2,781 s each on 16 vCPUs (AMD EPYC, Intel Xeon).", "r²SCAN+rVV10 force constants in VASP, 4 runs (100 atoms): 403 to 584 s each on 16 vCPUs (AMD EPYC, Intel Xeon).", "r²SCAN+rVV10 elastic constants in VASP, 6 runs (100 atoms): 819 to 1,271 s each on 16 vCPUs (AMD EPYC, Intel Xeon).", "HSE06 levels in VASP, 4 runs (100 atoms): 151 to 244 s each on 16 vCPUs (AMD EPYC, Intel Xeon).", "r²SCAN optical spectrum in VASP, 4 runs (100 atoms): 420 to 818 s each on 16 vCPUs (AMD EPYC, Intel Xeon)."]}